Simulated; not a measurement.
{"formula": "Li2B2O4(OH)4", "space_group": "P2_1/c", "property": "dielectric response", "method": {"name": "r²SCAN perturbation theory for the field, and r²SCAN+rVV10 finite displacements for the vibrations, at 0 K", "program": "dft"}, "notes": ["Harmonic stretches of bonds to H lie several per cent above the real ones.", "Any group that turns in the real crystal, and would add to the static permittivity, is held here in one orientation.", "The indices and the reflectance, at normal incidence, hold well below the gap and above the vibrations, and the polarisability is by Clausius and Mossotti's relation. A single permittivity is a mean over directions, and the single index and the reflectance follow from the mean electronic permittivity. The principal indices are listed lowest first, and the birefringence is their spread.", "Tensors have x along a and y in the plane of a and b, and a Born tensor is that of the atom at its site's listed position, with a row for each direction of the field. An element's sites are numbered in the structure's order.", "The listed frequencies are harmonic, at Γ and transverse, with each degenerate set given once. Stability away from Γ wasn't calculated.", "The remaining notes are on the crystal's structure and ground state.", "The gap in r²SCAN+rVV10 is typically 20 to 30% too narrow, by our tests."], "structure": {"cell": {"a": 6.954, "b": 7.775, "c": 4.987, "beta": 98.92}, "sites": [["Li", "4e", 0.0971, 0.1744, 0.0623], ["H", "4e", 0.3439, 0.7207, 0.2603], ["H", "4e", 0.3963, 0.1339, 0.4149], ["B", "4e", 0.2004, 0.5332, 0.0287], ["O", "4e", 0.0528, 0.6235, 0.8231], ["O", "4e", 0.1046, -0.0006, 0.7719], ["O", "4e", 0.2557, 0.127, 0.415], ["O", "4e", 0.3565, 0.6537, 0.0985]], "relaxed_in": "r²SCAN+rVV10", "starting_structure": "a measured one from the Crystallography Open Database"}, "values": {"static_permittivity": 4.42, "electronic_permittivity": 2.38, "ionic_permittivity": 2.05, "refractive_index": 1.54, "principal_refractive_indices": [1.493, 1.53, 1.599], "birefringence": 0.105, "reflectance_below_the_gap": 0.045, "electronic_polarisability_Å3_per_formula_unit": 10.0, "static_permittivity_tensor": [[4.58, 0, 0.05], [0, 4.54, 0], [0.05, 0, 4.15]], "electronic_permittivity_tensor": [[2.55, 0, 0.05], [0, 2.34, 0], [0.05, 0, 2.24]], "born_charges_e": [{"site": "Li", "mean": 1.03, "tensor": [[0.76, 0.1, -0.01], [0.07, 1.14, 0.01], [-0.05, 0, 1.17]]}, {"site": "H1", "mean": 0.56, "tensor": [[0.39, -0.02, -0.04], [-0.07, 0.56, 0.34], [-0.03, 0.3, 0.73]]}, {"site": "H2", "mean": 0.68, "tensor": [[1.38, 0.12, -0.04], [0.08, 0.34, -0.01], [0.02, 0, 0.32]]}, {"site": "B", "mean": 2.03, "tensor": [[2.23, -0.32, -0.14], [0.18, 2.03, 0.05], [0.02, -0.01, 1.82]]}, {"site": "O1", "mean": -0.78, "tensor": [[-0.71, 0.26, -0.09], [0.17, -0.72, 0.15], [-0.04, 0.26, -0.9]]}, {"site": "O2", "mean": -0.84, "tensor": [[-0.83, 0, 0.22], [0.02, -0.7, -0.18], [0.17, -0.08, -0.99]]}, {"site": "O3", "mean": -1.3, "tensor": [[-1.52, -0.45, 0.18], [-0.18, -1.35, 0.21], [0.07, 0.18, -1.02]]}, {"site": "O4", "mean": -1.38, "tensor": [[-1.7, -0.26, -0.09], [-0.38, -1.29, -0.15], [-0.15, -0.16, -1.15]]}], "infrared_active_frequencies_cm-1": [121, 141, 187, 227, 233, 237, 262, 284, 284, 302, 318, 384, 411, 425, 449, 463, 502, 540, 549, 554, 567, 570, 660, 680, 681, 757, 783, 785, 816, 871, 874, 924, 952, 965, 967, 1099, 1103, 1222, 1229, 1291, 1306, 3397, 3434, 3494, 3579], "permittivity_that_each_adds": [0.0, 0.01, 0.0, 0.16, 0.18, 0.19, 0.0, 0.04, 0.05, 0.16, 0.01, 0.25, 0.02, 0.09, 0.04, 0.17, 0.0, 0.02, 0.02, 0.01, 0.02, 0.01, 0.0, 0.01, 0.0, 0.03, 0.0, 0.01, 0.03, 0.02, 0.01, 0.02, 0.09, 0.15, 0.0, 0.02, 0.05, 0.02, 0.04, 0.01, 0.02, 0.0, 0.04, 0.01, 0.01], "other_optical_frequencies_cm-1": [87, 127, 147, 178, 185, 199, 260, 276, 302, 315, 323, 337, 358, 390, 408, 423, 427, 430, 455, 491, 500, 519, 535, 543, 559, 577, 590, 677, 719, 746, 752, 814, 844, 862, 907, 910, 981, 986, 1115, 1132, 1232, 1235, 1293, 1303, 3390, 3411, 3494, 3588], "highest_polar_longitudinal_frequency_cm-1": 3593}, "ground_state": {"method": "r²SCAN+rVV10", "program": "dft", "energy_above_hull_meV_per_atom": 97, "magnetic_order": "none"}, "notes_on_the_results": {"notes": ["Light that passes straight through the layers has indices of 1.493 and 1.530, which differ by 0.037.", "For a field straight across the layers the static permittivity is 4.58. Of the 2.05 that the ions add to the mean permittivity, 0.25 comes from the vibration at 384 cm⁻¹ (kinetic energy 78% Li and 20% O), 0.19 from that at 237 cm⁻¹ (89% Li) and 0.18 from that at 233 cm⁻¹ (69% O and 25% Li). The lowest vibration that adds 0.1 or more is at 227 cm⁻¹ (85% O and 13% Li), and adds 0.16. The polar vibrations' mean frequency, weighted by what each adds and taken over inverse squares, is 348 cm⁻¹.", "The lowest optical vibration's kinetic energy is 87% O, and the highest one's 94% H.", "The structure's symmetry forbids piezoelectricity."], "on_the_method": {"known_error": "In our tests against measurements, in r²SCAN, electronic permittivities of main-group and closed-shell compounds were typically 4% too high (65 crystals), and static ones under 20 were 4% off (85, mostly measured at room temperature), but no tested crystal was molecular or hydrogen-bonded."}}, "run_times": {"this_property": ["r²SCAN+rVV10 finite-difference Γ-point phonons with their ground state (32 atoms, 45 k-points): 4.7 min on 16 vCPUs (Intel Xeon).", "r²SCAN DFPT permittivity and Born charges with their ground state (32 atoms, 45 k-points, further k-points of its own for the field's response): 3 s on one H100 GPU.", "Together these used 74 vCPU-minutes and 3 s of an H100."]}}